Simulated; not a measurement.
{"formula": "RuRh", "space_group": "P-3m1", "property": "relaxed structure and formation energy", "method": {"name": "r²SCAN", "program": "dft", "known_error": "On alloys and other crystals with few anions or none in our tests, it missed measured formation enthalpies by 0.05 eV per atom and volumes by 1.5% on average. Its competing phases and elements may have used any of our builds. Put on one zero, their energies agreed within 0.13 meV per atom in nine of ten, but about one magnetic run in fifty ended in another state."}, "notes": ["A learned potential took the relaxation's first steps, and DFT finished it. No distortion of lower symmetry was looked for, except any that an order of spins or orbitals brings, so the crystal may be unstable against one.", "The hull is built from a list of measured and predicted phases of these elements, in the same method. Most of those were relaxed by a learned potential and then loosely by DFT, which in a few left the potential's cell as it was.", "In our tests the cohesive energies of 22 transition metals missed by 0.4 eV per atom on average, and a compound carries its elements' errors in proportion.", "The states at the Fermi level are averaged over about 0.1 eV.", "The formation energy is relative to hcp Ru and fcc Rh."], "caution": "Some of these results are doubtful; see the notes after them.", "values": {"formation_energy_eV_per_atom": -0.008, "energy_above_hull_meV_per_atom": 0, "cohesive_energy_eV_per_atom": 5.88, "band_gap_eV": 0.0, "states_at_fermi_level_per_eV_per_atom": 1.02, "unenhanced_sommerfeld_coefficient_mJ_per_K2_per_mol_of_atoms": 2.41, "density_g_per_cm3": 12.43, "volume_Å3_per_atom": 13.63, "magnetic_order": "none", "dimensions_of_bonding": 3, "is_polar": false, "nearest_neighbours_Å": {"Ru–Ru": 2.59, "Ru–Rh": 2.65}, "neighbours": {"Ru": "9 Ru (3 at 2.59 and 6 at 2.71 Å) and 3 Rh at 2.65 Å [anticuboctahedron]", "Rh": "3 Ru at 2.65 Å and 9 Rh (6 at 2.71 and 3 at 2.73 Å) [anticuboctahedron]"}, "lowest_mixture_of_other_formulas": [{"formula": "Ru2Rh", "space_group": "Cmcm", "share_of_atoms": 0.7, "formation_energy_eV_per_atom": -0.008, "structure_is_from": "Alexandria"}, {"formula": "RuRh8", "space_group": "I4/mmm", "share_of_atoms": 0.3, "formation_energy_eV_per_atom": -0.002, "structure_is_from": "Alexandria"}], "energy_above_that_mixture_meV_per_atom": -2}, "structure": {"cell": {"a": 2.706, "c": 8.592}, "sites": [["Ru", "2d", "1/3", "2/3", 0.1202], ["Rh", "2d", "1/3", "2/3", 0.6304]], "relaxed_in": "r²SCAN", "before_relaxation": {"source": "a calculated one from the Alexandria database", "space_group": "P-3m1", "cell": {"a": 2.73, "c": 8.712}, "sites": [["Ru", "2d", "1/3", "2/3", 0.1194], ["Rh", "2d", "1/3", "2/3", 0.6306]]}}, "notes_on_the_results": {"notes": ["Learned potentials relaxed some other structures of this formula and put them higher, and DFT didn't calculate them, so one may still be lower. The nearest is in space group P-6m2, and is estimated to lie about 40 meV per atom higher.", "The relaxed crystal is itself among the listed phases, one from Alexandria.", "No lower state came from starting with parallel or opposed spins."]}, "run_times": {"relaxation_and_ground_state": ["The learned potential PET-MAD, first guess at the structure, which DFT may not use (4 atoms): 9 s on 4 vCPUs (AMD EPYC).", "r²SCAN single point, 14 runs: from 6 s (4 atoms, 768 k-points, light settings) to 21 s (4 atoms, 676 k-points, spin-polarised, light settings) on 4 vCPUs, summing to 2.9 min.", "r²SCAN single point, 3 runs (8 atoms, spin-polarised, light settings): from 6 s (392 k-points) to 21 s (384 k-points) on 16 vCPUs, summing to 36 s.", "r²SCAN relaxation (4 atoms, 960 k-points, 6 steps): 13 s on 4 vCPUs (AMD EPYC).", "r²SCAN relaxation (4 atoms, 4,608 k-points, 4 steps): 7 s on 16 vCPUs (AMD EPYC).", "r²SCAN single point with band energies (4 atoms, 972 k-points, bands at 449 k-points): 14 s on 4 vCPUs (AMD EPYC).", "Together these used 25 vCPU-minutes."]}}